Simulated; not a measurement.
{"reaction": "Ti(nPr)(NMe2)3 → TiH(NMe2)3 + propene", "what": "β-Hydride elimination from nPr in tris(dimethylamido)(propyl)titanium, in the gas", "ligands": {"nPr": "propyl", "NMe2": "dimethylamido"}, "about": "Each species is calculated as one uncharged molecule in vacuum, in its lowest form found, whatever its form in a real solid, liquid or vapour. Molecules are chosen to fill series, and some have never been made.", "series": ["β-Hydride elimination from nPr in M(nPr)(NMe2)3, in the gas", "β-Hydride elimination from X in Ti(NMe2)3X, in the gas", "β-Hydride elimination from nPr in Ti(nPr)Z3, in the gas"], "method": {"program": "The DFT code, in Gaussian basis sets, with all electrons and scalar relativity (X2C).", "structures": "Shapes, conformers and spins were searched with the learned potential OrbMol-v2. The lowest few of each spin were then relaxed in PBE0-D3(BJ), which also gave the harmonic vibrations. That used x2c-TZVPPall on C and H, and the energies' basis on other atoms.", "energies": "Single points on those structures, each with a search for lower electronic states, in x2c-TZVPPall (quadruple zeta from K on) with added diffuse functions, and with no counterpoise correction. Open shells are unrestricted, and so is a singlet where that lowers it. Each species has the spin that is lowest in ωB97M-V, which is the main method. ωB97M(2) is a double hybrid.", "CCSD(T)": "On restricted Hartree–Fock orbitals, in x2c-TZVPPall, plus MP2's change on going to x2c-QZVPPall with added diffuse functions. Hf to Hg instead have cc-pwCVTZ-PP and cc-pwCVQZ-PP, with core potentials. The valence is correlated, with any shells just under it, and the rest is frozen. It isn't extrapolated to a complete basis.", "thermal_terms": "An ideal gas at 1 bar, of rigid rotors with PBE0-D3(BJ)'s unscaled harmonic vibrations. The entropy of modes under about 100 cm⁻¹ is damped by Grimme's formula. Only one conformer counts, so entropies and free energies of floppy molecules are rough. All the methods share these terms, and the spin–orbit shift.", "charges_and_bond_orders": "Intrinsic charges and spin populations come from the DFT code's own form of intrinsic atomic orbitals, and bond orders are Wiberg–Mayer indices in similar orbitals.", "spin_orbit_coupling": "Only degenerate radicals' first-order lowering is counted, from their PBE0 orbitals, or for a free atom from the DFT code's built-in PBE atom."}, "check_against_measurements": "This kind of step is unchecked, as the check had no such case. On 16 measured enthalpies of reductive elimination (of H2, CH4, SiH4 or a halogen, mostly from groups 13 and 14), ωB97M-V is off by a mean of 11 kJ/mol (3.7%), and passes the marks that were set beforehand.", "check_of_the_search": "Of 139 random reactions that were searched again, with 2.5 times the effort and other random starts, 0 of 263 species and 2 of 32 saddles came out over 4 kJ/mol lower. The largest fall in a barrier was 41 kJ/mol (13%). The reaction enthalpies moved by a mean of 0.1 kJ/mol (0.04%). That leaves out 1 whose repeat hadn't ended.", "products_less_reactants": {"enthalpy_at_298_K_kJ_per_mol": {"ωB97M-V": 108.1, "PBE0-D3(BJ)": 121.3, "r²SCAN-D4": 113.8, "ωB97M(2)": 110.1, "CCSD(T)": 110.6}, "agreement": "The 5 values agree on its sign. They span 13 kJ/mol, or 12% of ωB97M-V's.", "its_parts_kJ_per_mol": {"ωB97M-V electronic energy": 124.2, "spin–orbit shift": 0.0, "PBE0-D3(BJ) zero-point energy": -17.1, "heating to 298 K": 1.0}, "PBE0-D3(BJ)_entropy_at_298_K_J_per_mol_K": 172, "ωB97M-V_Gibbs_energy_at_1_bar_kJ_per_mol": {"298 K": 57, "500 K": 21, "700 K": -16}, "D3(BJ)_dispersion's_part_of_PBE0's_value_kJ_per_mol": 22.2}, "barrier": {"path": "One step, in the reactant's spin, in which a hydrogen moves from the ligand's β carbon to the centre, through a four-membered ring. No other mechanism was searched, and one may be faster.", "search": "It's the lowest found in 40 tries with the learned potential OrbMol-v2, refined in PBE0-D3(BJ). It was followed downhill to both sides in PBE0-D3(BJ) too.", "check_against_measurements": "This reaction counts as unchecked, as the check had too few cases like it. A check on 9 measured activation energies (of β-hydride elimination from alkyls of B, Al and Ga, and of the decay of SiH4, Si2H6 and GeH4) missed its marks, as only 5 gave a saddle in PBE0. With ωB97M-V added for such saddles, 9 of the same cases give one, and ωB97M-V is off by a mean of 10 kJ/mol (6.3%), and most on Si2H6, whose saddle lies under its products. Its changes between like molecules are 83% off, and too few are clear for a verdict.", "from_the_separate_reactants_to_the_saddle_without_tunnelling": {"enthalpy_at_298_K_kJ_per_mol": {"ωB97M-V": 144.5, "PBE0-D3(BJ)": 146.9, "r²SCAN-D4": 140.1, "ωB97M(2)": 143.9, "CCSD(T)": 143.0}, "agreement": "The 5 values agree on its sign. They span 7 kJ/mol, or 5% of ωB97M-V's.", "its_parts_kJ_per_mol": {"ωB97M-V electronic energy": 157.8, "spin–orbit shift": 0.0, "PBE0-D3(BJ) zero-point energy": -12.4, "heating to 298 K": -1.0}, "PBE0-D3(BJ)_entropy_at_298_K_J_per_mol_K": -7, "ωB97M-V_Gibbs_energy_at_1_bar_kJ_per_mol": {"298 K": 147, "500 K": 148, "700 K": 150}, "D3(BJ)_dispersion's_part_of_PBE0's_value_kJ_per_mol": -3.0}, "saddle_in_PBE0-D3(BJ)": {"imaginary_wavenumber_cm⁻¹": 122, "breaking": [{"bond": "C–H", "length_Å": 2.016, "order": 0.14}, {"bond": "Ti–C", "length_Å": 2.507, "order": 0.24}], "forming": [{"bond": "Ti–H", "length_Å": 1.733, "order": 0.64}], "moving_hydrogen's_intrinsic_charge_e": -0.29, "centre's_intrinsic_charge_e": 1.24, "atoms_Å": "Ti 0.000 0.000 0.000; C -0.897 2.994 1.269; C -1.360 2.278 0.042; C -2.194 1.213 0.066; H 0.119 3.368 1.156; H -1.556 3.849 1.448; H -0.935 2.344 2.143; H -1.202 2.795 -0.898; H 0.480 1.608 -0.435; H -2.508 0.781 1.008; H -2.684 0.859 -0.831; C -1.320 -2.630 -0.951; N -0.898 -1.272 -1.098; C -1.027 -0.741 -2.424; H -2.391 -2.756 -1.172; H -1.153 -2.973 0.072; H -0.770 -3.305 -1.624; H -0.506 -1.358 -3.170; H -2.076 -0.638 -2.743; H -0.578 0.264 -2.480; C 1.044 -0.225 2.798; N -0.026 -0.430 1.860; C -1.170 -1.056 2.468; H 0.751 0.462 3.606; H 1.348 -1.169 3.275; H 1.912 0.199 2.293; H -1.943 -1.276 1.727; H -1.626 -0.424 3.247; H -0.899 -2.008 2.948; C 2.284 -1.618 -0.340; N 1.859 -0.238 -0.390; C 2.954 0.619 -0.745; H 2.645 -1.972 -1.317; H 3.104 -1.756 0.382; H 1.469 -2.277 -0.032; H 3.771 0.554 -0.008; H 3.389 0.341 -1.718; H 2.625 1.654 -0.799"}}, "rates": {"method": "Transition-state theory for this one path, with no tunnelling or recrossing. It's capped where the step or its reverse would outrun the collisions of hard spheres 5 Å across. It's the forward rate alone, in the high-pressure limit, so a small molecule at a reactor's pressure can be far slower, and a surface far faster. The rates aren't checked against measurements, and an error of 10 kJ/mol changes one 8-fold at 300 °C. The methods share their entropies, whose error can be tenfold too, and isn't in the spread.", "200 °C": {"log10_of_the_rate_per_s": {"ωB97M-V": -3.3, "PBE0-D3(BJ)": -3.6, "r²SCAN-D4": -2.9, "ωB97M(2)": -3.3, "CCSD(T)": -3.2}, "spread_across_methods_in_powers_of_ten": 0.7, "in_ωB97M-V": {"set_by": "the saddle", "ΔH_kJ_per_mol": 144, "log10_of_the_prefactor_of_exp(−ΔH/RT)_per_s": 12.6}}, "300 °C": {"log10_of_the_rate_per_s": {"ωB97M-V": -0.5, "PBE0-D3(BJ)": -0.7, "r²SCAN-D4": -0.1, "ωB97M(2)": -0.4, "CCSD(T)": -0.4}, "spread_across_methods_in_powers_of_ten": 0.6, "in_ωB97M-V": {"set_by": "the saddle", "ΔH_kJ_per_mol": 144, "log10_of_the_prefactor_of_exp(−ΔH/RT)_per_s": 12.6}}, "400 °C": {"log10_of_the_rate_per_s": {"ωB97M-V": 1.5, "PBE0-D3(BJ)": 1.3, "r²SCAN-D4": 1.9, "ωB97M(2)": 1.6, "CCSD(T)": 1.6}, "spread_across_methods_in_powers_of_ten": 0.5, "in_ωB97M-V": {"set_by": "the saddle", "ΔH_kJ_per_mol": 144, "log10_of_the_prefactor_of_exp(−ΔH/RT)_per_s": 12.7}}}, "species": [{"species": "Ti(nPr)(NMe2)3", "name": "tris(dimethylamido)(propyl)titanium", "formula": "C9H25N3Ti", "spin": "singlet", "starts_relaxed": {"by the learned potential": 40, "by DFT, until clearly higher": 2}, "in_PBE0-D3(BJ)": {"bonds_to_the_centre": [{"ligand": "nPr", "count": 1, "distances_Å": {"Ti–C": 2.118}, "bond_order": 0.76, "relaxed_force_constant_N_per_m": 168, "ligand's_intrinsic_charge_e": -0.42}, {"ligand": "NMe2", "count": 3, "distances_Å": {"Ti–N": 1.889}, "bond_order": 1.0, "relaxed_force_constant_N_per_m": 314, "ligand's_intrinsic_charge_e": -0.3}], "angles_degrees": {"C–Ti–N": [105, 108], "N–Ti–N": [111, 112]}, "centre's_charge_e": {"intrinsic": 1.31, "Bader": 2.05}, "dipole_moment_D": 1.27, "highest_filled_level_eV": -6.07, "orbital_gap_eV": 5.65, "zero_point_energy_kJ_per_mol": 886.0, "entropy_at_298_K_J_per_mol_K": 606, "strongest_harmonic_infrared_bands_[cm⁻¹,km/mol]": [[988, 236], [992, 152], [1297, 167], [2972, 621], [3007, 202]], "atoms_Å": "Ti 0.000 0.000 0.000; C -0.525 3.338 1.399; C -0.525 3.127 -0.107; C -1.053 1.761 -0.525; H -0.158 4.330 1.669; H -1.537 3.236 1.801; H 0.096 2.595 1.906; H -1.120 3.927 -0.567; H 0.492 3.268 -0.491; H -2.075 1.624 -0.139; H -1.142 1.711 -1.619; C -1.626 -2.540 -0.303; N -0.933 -1.407 -0.848; C -1.038 -1.317 -2.283; H -2.700 -2.512 -0.539; H -1.518 -2.569 0.782; H -1.231 -3.484 -0.704; H -0.623 -2.206 -2.777; H -2.082 -1.211 -2.610; H -0.490 -0.448 -2.662; C 1.017 -0.223 2.849; N -0.041 -0.181 1.880; C -1.353 -0.189 2.477; H 0.981 0.642 3.529; H 0.954 -1.126 3.472; H 1.990 -0.226 2.356; H -2.132 -0.148 1.709; H -1.505 0.675 3.139; H -1.522 -1.099 3.069; C 2.479 -0.615 -1.633; N 1.770 0.148 -0.643; C 2.556 1.222 -0.089; H 2.793 0.011 -2.481; H 3.387 -1.070 -1.213; H 1.852 -1.420 -2.018; H 3.467 0.846 0.398; H 2.864 1.943 -0.858; H 1.987 1.776 0.665"}}, {"species": "TiH(NMe2)3", "name": "tris(dimethylamido)hydridotitanium", "formula": "C6H19N3Ti", "spin": "singlet", "starts_relaxed": {"by the learned potential": 32, "by DFT, until clearly higher": 1}, "in_PBE0-D3(BJ)": {"bonds_to_the_centre": [{"ligand": "H", "count": 1, "distances_Å": {"Ti–H": 1.736}, "bond_order": 0.77, "relaxed_force_constant_N_per_m": 151, "ligand's_intrinsic_charge_e": -0.39}, {"ligand": "NMe2", "count": 3, "distances_Å": {"Ti–N": 1.88}, "bond_order": 1.03, "relaxed_force_constant_N_per_m": 323, "ligand's_intrinsic_charge_e": -0.28}], "angles_degrees": {"H–Ti–N": [107], "N–Ti–N": [112]}, "centre's_charge_e": {"intrinsic": 1.22, "Bader": 2.03}, "dipole_moment_D": 1.99, "highest_filled_level_eV": -6.28, "orbital_gap_eV": 5.75, "zero_point_energy_kJ_per_mol": 659.5, "entropy_at_298_K_J_per_mol_K": 513, "strongest_harmonic_infrared_bands_[cm⁻¹,km/mol]": [[640, 269], [985, 409], [1647, 376], [2977, 563], [3018, 201]], "atoms_Å": "Ti 0.000 0.000 0.000; H -0.969 1.381 0.409; C 2.142 0.970 1.492; N 1.290 -0.187 1.354; C 1.583 -1.230 2.295; H 3.198 0.719 1.324; H 1.864 1.745 0.768; H 2.057 1.420 2.490; H 0.915 -2.079 2.145; H 1.470 -0.883 3.332; H 2.615 -1.591 2.184; C 2.153 0.474 -2.105; N 0.792 0.356 -1.667; C -0.174 0.581 -2.716; H 2.838 0.292 -1.276; H 2.363 1.473 -2.511; H 2.384 -0.253 -2.896; H -1.195 0.501 -2.327; H -0.074 1.583 -3.151; H -0.069 -0.152 -3.529; C -1.833 -1.741 1.169; N -1.149 -1.486 -0.077; C -1.508 -2.400 -1.125; H -1.544 -1.004 1.927; H -2.922 -1.672 1.055; H -1.597 -2.738 1.566; H -0.964 -2.164 -2.040; H -1.269 -3.437 -0.850; H -2.584 -2.361 -1.345"}}, {"species": "propene", "name": "propene", "formula": "C3H6", "smiles": "C=CC", "spin": "singlet"}], "run_times": ["search over shapes, conformers and spins, with the learned potential OrbMol-v2, 3 runs (9 to 38 atoms): 18 to 635 s each on 4 vCPUs (AMD EPYC).", "PBE0-D3(BJ) relaxations and vibrations, in the DFT code, 2 runs (29 to 38 atoms): 170 to 661 s each on 16 vCPUs (AMD EPYC).", "single points in four functionals, with PBE0's charges and bond orders, in the DFT code, 3 runs (29 to 38 atoms): 100 to 316 s each on 16 vCPUs (AMD EPYC).", "PBE0-D3(BJ) relaxations and vibrations, in the DFT code (9 atoms): 12 s on 4 vCPUs (AMD EPYC).", "single points in four functionals, with PBE0's charges and bond orders, in the DFT code (9 atoms): 27 s on 4 vCPUs (AMD EPYC).", "CCSD(T) in a triple-zeta basis, and MP2 in a quadruple-zeta one, in the DFT code, 3 runs (29 to 38 atoms): 39 to 86 s each on one H200.", "CCSD(T) in a triple-zeta basis, and MP2 in a quadruple-zeta one, in the DFT code (9 atoms): 7 s on 8 vCPUs (AMD EPYC).", "search for the saddle point, with the learned potential OrbMol-v2 (38 atoms): 2,009 s on 4 vCPUs (AMD EPYC).", "PBE0-D3(BJ) saddle search and vibrations, in the DFT code (38 atoms): 1,445 s on 16 vCPUs (AMD EPYC)."]}